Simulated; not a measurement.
{"formula": "Ra2AmOsO6", "space_group": "Fm-3m", "property": "electric field gradients and quadrupole couplings", "method": {"name": "r²SCAN", "program": "dft", "known_error": "In our tests on 74 crystals, none a known magnet or with a U, 83 quadrupole couplings lay typically 10% from the measured ones, but small ones can be far off, and in four salts with nearly degenerate d orbitals Fe's Mössbauer splittings were mostly 1.6 to 3 times too large."}, "notes": ["The gradients are for atoms at rest. Vzz is the tensor's principal value of largest size. A coupling is the size of eQVzz/h, for the isotope's tabulated quadrupole moment Q (Stone, IAEA, INDC(NDS)-0833, 2021).", "Spin–orbit coupling is left out, which can move the gradients at and beside Am and Os. In our tests it moved some heavy elements' by next to nothing, and Bi's in Bi₂Se₃ by over half.", "We haven't compared a gradient at Ra with measurement, so the known error doesn't cover it.", "The remaining notes are on the crystal's structure and ground state.", "Nearly all the compounds of Am and Ra from which the hull is built are copies of like elements' compounds, so a missing competing phase is likelier than usual.", "A partly filled 5f shell has several states in r²SCAN, and a calculation can end in one that is up to 0.1 eV per atom above the lowest, with another gap and another ranking of the magnetic orders. In our tests against measurement, r²SCAN bound trivalent americium too weakly, by about 0.8 eV for each Am atom, and tetravalent by 0.4. So it can make americium divalent where it really isn't.", "The ground state's moments on americium are the spins alone, without the orbital moments that spin–orbit coupling brings. In trivalent americium, the usual kind, the orbital moment cancels the spin, so americium may really have no moment.", "r²SCAN puts the filled 5f levels of americium too high and the empty ones too low, which can close a gap, and then makes its magnetic order unreliable.", "Without a U, r²SCAN can turn an insulating oxide or halide with moments into a metal.", "The magnetic orders were compared without spin–orbit coupling, which is strong on Os, and can change which is lowest.", "r²SCAN can give a metal moments that are too large, or that the real one lacks, and can choose the wrong order."], "caution": "Some of these results are doubtful; see the notes after them.", "values": {"sites": {"Ra": {"Vzz_1e21_V_per_m2": -1.53, "asymmetry": 0.0}, "Am": {"Vzz_1e21_V_per_m2": null}, "Os": {"Vzz_1e21_V_per_m2": null}, "O": {"Vzz_1e21_V_per_m2": 5.98, "asymmetry": 0.0, "Vzz_axis": "along ⟨100⟩ (towards a neighbouring Os)", "isotope": "17O", "quadrupole_coupling_size_MHz": 3.7, "highest_NQR_line_MHz": 1.11}}}, "structure": {"cell": {"a": 8.552}, "sites": [["Ra", "8c", 0.25, 0.25, 0.25], ["Am", "4a", 0, 0, 0], ["Os", "4b", 0.5, 0.5, 0.5], ["O", "24e", 0.268, 0, 0]], "relaxed_in": "r²SCAN", "starting_structure": "a guess, made by putting other elements into another crystal's structure, with its cell estimated from like compounds, by learned potentials and a fit to DFT's volumes"}, "ground_state": {"method": "r²SCAN", "program": "dft", "energy_above_hull_meV_per_atom": 0, "magnetic_order": "ferrimagnetic"}, "notes_on_the_results": {"notes": ["In 10²¹ V/m², Vzz comes out as +21.7 (asymmetry 0.00) at Am. That isn't given as a value, since the f shell may be partly filled, and this calculation can't be relied on for which of its orbitals are filled.", "In 10²¹ V/m², Vzz comes out as +7.46 (asymmetry 0.00) at Os. That isn't given as a value, since this run lacks the harder PAW data that we use for that element.", "Among the atoms of O, Vzz lies along 3 different directions.", "By Löwdin's projections, O's p orbital along the axis of Vzz holds 1.54 electrons, and the two across it 1.69 each on average. These counts move charge from anions to cations, so they compare only between sites with like neighbours, and to about 0.03 electron. In our tests an imbalance of under 0.2 electron followed the gradient poorly.", "At Ra, a coarser mesh of k-points may change the gradient by up to a quarter, or by 0.04 × 10²¹ V/m² where it is small.", "The gradients are those of the magnetic state, whose order, uneven filling of the orbitals or slight distortion can give a site a gradient or an asymmetry that the structure's symmetry forbids. Where it makes a site's atoms differ, the largest is given. Vzz runs from +5.27 to +5.98 at O. An NQR line leaves out the hyperfine field of that order, which would split it.", "The remaining notes are on the crystal's structure and ground state.", "A distortion to a lower symmetry strains the crystal by up to 1.2% and shifts atoms by up to 0.02 Å, which is averaged out in the structure that is given.", "Spin–orbit coupling takes the ground state's density of states at the Fermi level from 0.05 to 0.10 per eV per atom."]}, "run_times": {"this_property": ["r²SCAN single point with electric field gradients, 2 runs (10 atoms, spin-polarised): 45 s (11×11×11 k-mesh) and 1.7 min (14×14×14 k-mesh) on 16 vCPUs (Intel Xeon).", "r²SCAN single point (10 atoms, 8×8×8 k-mesh, spin-polarised): 1.7 min on 4 vCPUs (Intel Xeon).", "Together these used 47 vCPU-minutes."]}}